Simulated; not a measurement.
{"material": "VSn₂ on 4H-SiC(0001)", "family": "contacts to silicon carbide", "design": {"semiconductor": "4H-SiC", "face": "(0001)", "contact": "VSn2"}, "name": "VSn₂ on 4H-SiC(0001)", "semiconductor": "4H-SiC", "semiconductor_face": "(0001)", "contact": "VSn2", "contact_structure": "relaxed from COD 1528218", "contact_space_group": "Fddd", "spin": "none, so any magnetic order is left out", "terminating_element": null, "segregated_element": null, "method": "Periodic cells of alternating semiconductor and contact, each with two interfaces and its own orientation of the contact, which takes the strain. The learned potential PET-MAD chose each cell's endings and arrangement. Our DFT code then relaxed all but the semiconductor's middle in r²SCAN (PAW, 480 eV). A barrier joins r²SCAN's Fermi level to the bulk's HSE06 band edges through the electrostatic potential in that middle, with spin–orbit coupling in the valence edge. It is the named face's, and the interface energy is the mean of that face's and the opposite one's. The interface energy is against the bulk semiconductor and the strained contact, whose strain energy is the learned potential's, at the chemical potentials given, and against the pure element for any added atoms. A relaxation has settled once its forces are under 0.12 eV/Å and the next step promises under 0.03 eV, or once they are under 0.35 eV/Å and two steps have gained under 0.03 eV.", "check_against_measurements": {"summary": "This method failed its comparison with measurements on such contacts. Against 8 published barriers of cleanly laid or reacted contacts on bare 6H-SiC, it was 0.39 eV off (root mean square), and 0.18 eV too high on average. Seven more, on oxygen-covered 3C-SiC, were 0.71 eV too low. Over all 15, the difference between two contacts was 0.51 eV off, which is worse than the 0.41 eV of predicting none, and had the right sign in only 12 of 23 pairs that differ by 0.2 eV or more. Most compounds, and interface energies, are unchecked. The calculated gaps are 0.11 to 0.14 eV under the measured ones in Hara's thesis (Kyoto University). So these values are this method's, and aren't known to be a real contact's.", "properties": {}}, "notes": ["with one cell, the barrier is that of the arrangement found, and another search could give a different one", "on this polar face the barrier is rough, as the potential's slope in the semiconductor's middle is followed in a straight line to the face", "every interface is clean and at 0 K; the search lets the outer 3 to 4 Å of each crystal mix, which for a reactive metal can take up most or all of the contact, as that may be only 11 Å thick", "the search is short and can miss the lowest arrangement, and the barriers have no image lowering or band bending", "the k-mesh is shifted to leave out the zone's centre, so states at a band's very edge aren't sampled; a negative barrier means that the Fermi level lies in the band, and its size is rough", "VASP supplied the band edges' small steps from the k-mesh to the true extrema, and the spin–orbit shift", "the search could add or remove outer atoms, so the element that meets the contact needn't be the one that usually ends this face"], "electron_barrier_eV": 1.26, "hole_barrier_eV": 1.88, "hse06_band_gap_eV": 3.14, "interface_energy_J_per_m2": 1.43, "values_are": "means over the cells", "cells_without_a_result": 0, "barrier_standard_error_eV": 0.27, "barrier_standard_error_is": "from the 0.27 eV by which such a contact's cells usually scatter", "chemical_potentials_against_the_elements_eV": {"Si": -0.36, "C": -0.36, "V": -0.15, "Sn": -0.08}, "cells": [{"contact_face": "(001)", "contact_strains_percent": [-2.0, -3.2], "area_angstrom2": 24.6, "formula": "C24Si26Sn16V8", "electron_barrier_eV": 1.26, "hole_barrier_eV": 1.88, "interface_energy_J_per_m2": 1.43, "rough_electron_barrier_at_the_opposite_face_eV": 2.33, "k_mesh": [6, 6, 1], "largest_force_eV_per_angstrom": 0.105, "relaxation_settled": true, "thickest_mixed_layer_angstrom": 0.0, "contact_atoms": 24, "contact_atoms_over_3.6_angstrom_from_the_semiconductors": 18, "structure_from_the_learned_potential": {"lattice_angstrom": [[0.0, 5.327, 0.0], [-4.614, -2.664, 0.0], [1.53, 2.675, 40.92]], "species": ["Sn", "Sn", "Sn", "V", "V", "Sn", "Si", "Si", "C", "C", "C", "Si", "Si", "Si", "C", "C", "C", "Si", "Si", "Si", "C", "C", "C", "Si", "Si", "Si", "C", "C", "C", "Si", "Si", "Si", "C", "C", "C", "Si", "Si", "Si", "C", "C", "C", "Si", "Si", "Si", "C", "C", "C", "Si", "Si", "Si", "C", "C", "C", "Si", "Si", "Si", "Sn", "Sn", "Sn", "V", "V", "Sn", "Sn", "Sn", "Sn", "V", "V", "Sn", "Sn", "Sn", "Sn", "V", "V", "Sn"], "cartesian_positions_angstrom": [[-3.848, 3.071, -13.867], [-2.307, 0.469, -13.865], [-0.772, 3.103, -12.447], [-3.086, -0.894, -11.515], [-0.771, 0.437, -11.488], [-3.085, 1.768, -10.241], [-0.15, 2.002, -9.696], [-1.413, 4.194, -9.699], [-3.081, 1.771, -7.905], [-0.002, 1.781, -7.836], [-1.534, 4.431, -7.838], [-1.557, 0.891, -7.267], [-3.08, 3.53, -7.266], [-4.596, 0.896, -7.23], [-1.542, 0.888, -5.356], [-3.077, -1.78, -5.356], [-4.608, 0.89, -5.338], [-4.614, -0.891, -4.731], [-1.54, 4.439, -4.731], [-3.074, 1.776, -4.725], [-4.614, -0.888, -2.836], [-1.538, 4.44, -2.836], [-3.076, 1.776, -2.836], [-3.076, 0.0, -2.205], [0.0, 0.0, -2.205], [-1.538, 2.664, -2.205], [-3.076, 0.0, -0.312], [0.0, 0.0, -0.312], [-1.538, 2.664, -0.312], [-4.614, -0.888, 0.312], [-1.538, 4.44, 0.312], [-3.076, 1.776, 0.312], [-4.614, -0.888, 2.199], [-1.538, 4.44, 2.199], [-3.076, 1.776, 2.199], [-1.538, 0.888, 2.83], [-3.076, -1.776, 2.83], [-4.614, 0.888, 2.83], [-1.537, 0.89, 4.73], [-3.075, -1.775, 4.73], [-4.613, 0.889, 4.73], [-4.612, -0.887, 5.348], [-1.538, 4.441, 5.345], [-3.075, 1.776, 5.348], [-1.539, 4.442, 7.24], [-3.076, 1.777, 7.249], [-4.613, -0.885, 7.248], [-1.537, 2.674, 7.866], [-4.62, 2.662, 7.866], [-3.069, -0.001, 7.873], [-1.538, 2.68, 9.769], [-0.012, 5.322, 9.77], [-3.069, -0.002, 9.782], [-0.006, 1.772, 10.353], [-3.072, 1.787, 10.355], [-1.541, 4.443, 10.489], [-4.589, -0.825, 12.933], [-3.111, 1.733, 12.936], [-1.546, -0.884, 14.342], [-3.86, -2.21, 15.184], [-1.539, 1.779, 15.215], [-3.849, 0.453, 16.085], [-2.322, 3.118, 17.567], [-0.768, 0.447, 17.571], [-3.851, 0.45, 19.13], [-1.549, -0.884, 19.905], [-3.852, -2.214, 19.974], [-1.545, 1.78, 20.741], [-0.02, 4.445, 22.296], [-3.073, -0.881, 22.298], [-1.546, 1.779, 23.864], [-3.86, 0.454, 24.629], [-1.544, -0.884, 24.693], [-3.851, -2.212, 25.455]]}, "structure_relaxed_in_r2scan": {"lattice_angstrom": [[0.0, 5.327, 0.0], [-4.614, -2.664, 0.0], [1.519, 2.679, 41.025]], "species": ["Sn", "Sn", "Sn", "V", "V", "Sn", "Si", "Si", "C", "C", "C", "Si", "Si", "Si", "C", "C", "C", "Si", "Si", "Si", "C", "C", "C", "Si", "Si", "Si", "C", "C", "C", "Si", "Si", "Si", "C", "C", "C", "Si", "Si", "Si", "C", "C", "C", "Si", "Si", "Si", "C", "C", "C", "Si", "Si", "Si", "C", "C", "C", "Si", "Si", "Si", "Sn", "Sn", "Sn", "V", "V", "Sn", "Sn", "Sn", "Sn", "V", "V", "Sn", "Sn", "Sn", "Sn", "V", "V", "Sn"], "cartesian_positions_angstrom": [[-3.867, 3.067, -13.892], [-2.298, 0.479, -13.892], [-0.776, 3.105, -12.441], [-3.083, -0.895, -11.542], [-0.779, 0.444, -11.503], [-3.084, 1.772, -10.206], [-0.152, 2.002, -9.699], [-1.394, 4.215, -9.7], [-3.078, 1.773, -7.892], [0.001, 1.78, -7.843], [-1.536, 4.437, -7.843], [-1.553, 0.893, -7.261], [-3.079, 3.534, -7.262], [-4.598, 0.898, -7.229], [-1.54, 0.889, -5.352], [-3.075, -1.778, -5.353], [-4.609, 0.89, -5.337], [-4.613, -0.89, -4.731], [-1.538, 4.441, -4.731], [-3.073, 1.778, -4.727], [-4.614, -0.888, -2.836], [-1.538, 4.44, -2.836], [-3.076, 1.776, -2.836], [-3.076, 0.0, -2.205], [0.0, 0.0, -2.205], [-1.538, 2.664, -2.205], [-3.076, 0.0, -0.312], [0.0, 0.0, -0.312], [-1.538, 2.664, -0.312], [-4.614, -0.888, 0.312], [-1.538, 4.44, 0.312], [-3.076, 1.776, 0.312], [-4.614, -0.888, 2.199], [-1.538, 4.44, 2.199], [-3.076, 1.776, 2.199], [-1.538, 0.888, 2.83], [-3.076, -1.776, 2.83], [-4.614, 0.888, 2.83], [-1.535, 0.887, 4.729], [-3.073, -1.778, 4.729], [-4.611, 0.886, 4.729], [-4.61, -0.89, 5.348], [-1.536, 4.438, 5.345], [-3.072, 1.773, 5.348], [-1.534, 4.438, 7.237], [-3.071, 1.771, 7.245], [-4.61, -0.891, 7.244], [-1.533, 2.67, 7.867], [-4.615, 2.656, 7.866], [-3.066, -0.007, 7.874], [-1.534, 2.671, 9.77], [-0.011, 5.318, 9.769], [-3.069, -0.003, 9.788], [-0.005, 1.767, 10.355], [-3.074, 1.786, 10.355], [-1.538, 4.436, 10.503], [-4.622, -0.834, 12.946], [-3.131, 1.756, 12.947], [-1.583, -0.862, 14.284], [-3.888, -2.203, 15.204], [-1.575, 1.804, 15.246], [-3.881, 0.464, 16.094], [-2.352, 3.143, 17.582], [-0.788, 0.447, 17.583], [-3.874, 0.46, 19.121], [-1.568, -0.872, 19.934], [-3.871, -2.202, 20.035], [-1.566, 1.792, 20.668], [-0.033, 4.45, 22.339], [-3.095, -0.869, 22.341], [-1.563, 1.79, 24.036], [-3.87, 0.458, 24.655], [-1.563, -0.874, 24.738], [-3.87, -2.206, 25.569]]}}], "notes_on_the_results": {"notes": ["the chemical potentials given are in the middle of the range that the two crystals allow; the search could add or remove atoms at those, as if from a reservoir, and the interface energy includes what that gained; had the two crystals been their only source, with pure elements left over, the same cells would give about 1.7 J/m², or less if those elements reacted in turn"]}, "run_times": ["structure search with the learned potential PET-MAD (74 atoms): 360 s on 16 vCPUs (AMD EPYC).", "r²SCAN relaxation in our DFT code (74 atoms): 108 s on 16 vCPUs (AMD EPYC).", "r²SCAN single point in our DFT code (74 atoms): 178 s on 16 vCPUs (AMD EPYC)."]}